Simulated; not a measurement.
{"material": "amorphous Hf₆₇Al₃₃ oxynitride with 14% N", "nominal_atomic_percent": {"Al": 12.15, "Hf": 24.68, "N": 8.84, "O": 54.32}, "how_its_cells_were_made": "The learned potential PET-MAD-S 1.6 cooled 6 melts of about 101 atoms (starting temperature 4200 to 4500 K) at 92 to 98 K/ps, with its pressure corrected to DFT's, to 45% of their starting temperature, and then to 300 K in a few ps. VASP, in r²SCAN+rVV10 without spin, then relaxed each glass's atoms and volume at 0 K. Springs kept the hot anions from pairing. So fast a quench leaves more disorder than a real glass has, and the composition may really crystallise or unmix.", "cells": 6, "density": {"method": "The volume that VASP's r²SCAN+rVV10 gave after the learned potential's quench.", "known_error": "It was 4% from the measured density (root mean square) in 45 oxide glasses and dense films.", "g_per_cm3": 7.95}, "thermal_conductivity": {"method": "Calculated by the harmonic theory of Allen and Feldman, in r²SCAN+rVV10 without spin, by our plane-wave PAW DFT code. That relaxed each cell's atoms again at its volume, to 0.003 eV/Å, and found its force constants by perturbation theory, at 500 eV and Γ. They were interpolated to 4×4×4 wavevectors, with the long-ranged forces of the Born charges. A mode's diffusivity sums its couplings to the others by the heat flux, and we gave that sum's delta function a Gaussian's standard deviation of 1.2 to 1.3 meV, which is four spacings of the lower half of the modes. The modes have Bose–Einstein statistics, and the structure is frozen at every temperature. Anharmonicity, the long free paths of sound waves, any electrons' heat and a film's interfaces are left out.", "known_error": "It usually reads low, and it failed its check on films. For about 55 bulk oxide glasses at room temperature, it gave a median 0.8 of the measured value, and 0.65 to 1.1 for eight in ten. About a quarter of those were measured as diffusivities, which we multiplied by our own heat capacities. For 19 oxide and nitride films the median was 0.8 too, but that range was 0.5 to 1.6, and it predicted the changes between one laboratory's films no better than assuming none. In–Zn and In–Ga–Zn oxides read 0.45 to 0.75, and no oxide of Hf or Zr could be checked. Other temperatures are nearly unchecked, and the cold values can be much lower still, as Si₃N₄'s was at 100 K.", "numerical_tests": "In tests on three to fourteen oxide cells each, other k-points, a higher cutoff or HSE06 moved the value at 300 K by under 2%. Twice the atoms moved Al₂O₃'s by 2%, and SiO₂'s by −1 ± 8%. VASP's force constants, with our own sum, agreed within 3% in two cells.", "at_300_k_w_per_m_k": 0.823, "its_standard_error_over_the_cells": 0.007, "by_cell_at_300_k_w_per_m_k": {"1": 0.81, "2": 0.821, "3": 0.848, "4": 0.824, "5": 0.832, "6": 0.803}, "thermal_diffusivity_at_300_k_mm2_per_s": 0.329, "by_temperature_w_per_m_k": {"100 K": 0.37, "150 K": 0.528, "200 K": 0.655, "250 K": 0.752, "300 K": 0.823, "400 K": 0.915, "500 K": 0.967, "600 K": 0.999}}, "minimum_thermal_conductivity": {"method": "Cahill and Pohl's formula, for comparison, with the speeds of sound from Voigt's averages of VASP's r²SCAN+rVV10 elastic constants. For those a learned potential proposed how the ions follow a strain.", "known_error": "For about 75 oxides and nitrides, the value at 300 K was a median 1.0 times the measured one, and 0.7 to 1.6 for eight in ten. Such cells' Young's moduli average about a fifth under the measured ones, so the speeds are probably a tenth low.", "longitudinal_and_transverse_speeds_km_per_s": [5.08, 2.7], "at_300_k_w_per_m_k": 0.99, "at_high_temperature_w_per_m_k": 1.1}, "thermodynamics": {"method": "Our harmonic sums over the same r²SCAN+rVV10 modes of our DFT code, at constant volume.", "known_error": "They weren't checked against measurements. They leave out anharmonicity, expansion, the glass transition and the configurational entropy.", "heat_capacity_j_per_g_k": {"100 K": 0.123, "150 K": 0.188, "200 K": 0.241, "250 K": 0.283, "300 K": 0.315, "400 K": 0.357, "500 K": 0.381, "600 K": 0.396}, "vibrational_entropy_at_300_k_j_per_k_and_mole_of_atoms": 18.3, "zero_point_energy_mev_per_atom": 74.5}, "vibrations": {"method": "Our sums over the same harmonic r²SCAN+rVV10 modes and Allen–Feldman diffusivities of our DFT code, with the cells pooled. A participation ratio is 1 where all atoms share a mode's energy equally.", "known_error": "They weren't checked against measurements. In four cells of various glasses, VASP's wavenumbers agreed within about 5 cm⁻¹ (root mean square). So small a cell describes the lowest band poorly, and overstates a localised mode's participation ratio.", "columns": ["per cent of the modes", "their mean diffusivity in mm²/s", "per cent of the conductivity at 300 K", "their mean participation ratio at Γ", "per cent of the infrared intensity at Γ, by the Born charges of every cell"], "by_wavenumber_per_cm": {"0 to 50": [1.4, 0.887, 5.2, 0.15, 0.1], "50 to 100": [7.0, 0.465, 13.6, 0.2, 0.5], "100 to 150": [9.0, 0.356, 13.1, 0.22, 1.2], "150 to 200": [7.7, 0.31, 9.5, 0.3, 2.7], "200 to 250": [7.3, 0.267, 7.5, 0.35, 5.7], "250 to 300": [6.6, 0.285, 6.9, 0.37, 8.0], "300 to 350": [6.9, 0.307, 7.3, 0.37, 8.9], "350 to 400": [6.5, 0.323, 6.8, 0.37, 9.1], "400 to 450": [6.7, 0.318, 6.4, 0.37, 10.5], "450 to 500": [6.9, 0.324, 6.2, 0.33, 11.2], "500 to 550": [6.3, 0.301, 4.9, 0.33, 9.7], "550 to 600": [5.8, 0.283, 3.8, 0.3, 8.7], "600 to 650": [4.5, 0.284, 2.7, 0.29, 7.3], "650 to 700": [4.2, 0.273, 2.2, 0.27, 4.2], "700 to 750": [4.0, 0.245, 1.6, 0.24, 3.5], "750 to 800": [3.9, 0.22, 1.3, 0.2, 3.3], "800 to 850": [2.9, 0.215, 0.8, 0.14, 2.8], "850 to 900": [1.7, 0.153, 0.3, 0.09, 1.6], "900 to 950": [0.7, 0.095, 0.1, 0.04, 1.0], "950 to 1000": [0.1, 0.042, 0.0, 0.02, 0.1]}}, "dielectric_response": {"method": "Perturbation theory in r²SCAN+rVV10 by our DFT code, on a shifted 2×2×2 mesh, with the ions' part from the harmonic modes at Γ. One soft mode can dominate that part in a cell, so these are medians over every cell.", "known_error": "These weren't themselves checked against measurements. In 356 oxide cells both constants were a median 2% above those of a method in VASP, whose static constant erred by about 25% against measured oxides. That one was 1.6 to 1.8 times too high for five of nine films with much La or Zr, and only 0.4 to 0.6 of the four highest measured constants, those of Nb₂O₅, SrTa₂O₆, LaLuO₃ and a bismuth borate.", "electronic_dielectric_constant": 4.33, "static_dielectric_constant": 16.7, "mean_born_charges_e": {"Al": 2.96, "Hf": 4.79, "N": -2.89, "O": -2.36}}, "run_times": ["r²SCAN+rVV10 relaxation, perturbation theory with a field and Allen–Feldman sums in our DFT code, 6 runs (98 to 103 atoms): 655 to 828 s each on 16 vCPUs (AMD EPYC)."]}